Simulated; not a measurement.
{"formula": "CsCrCl3", "space_group": "C2/c", "property": "Bader charges", "method": {"name": "r²SCAN+U+rVV10 (U = 1 eV on Cr), with Bader's analysis of the density", "program": "our DFT code", "known_error": "In our tests on over 100 crystals, our DFT code's and VASP's mean charges of an element differed by 0.01 e in the median, and by about 0.3 e at most, in perchlorates, where our DFT code's match a calculation with all the electrons."}, "notes": ["A Bader charge is not an oxidation state: in a salt it's usually smaller, and in an alloy it also counts how the atoms share the space.", "Our own script averages the atoms' charges, and gives any maximum of the density on a bond between two like atoms of a non-metal or metalloid to those atoms.", "The remaining notes are on the crystal's structure and ground state.", "In our tests on five chlorides and bromides, the gap in r²SCAN with a U was up to 1.5 eV too narrow.", "r²SCAN+U+rVV10 can choose the wrong magnetic order, or give one to a crystal that really has none.", "With a U, an order of the d orbitals can distort a crystal far more than it really does."], "values": {"mean_charges_e": {"Cs": 0.88, "Cr": 1.36, "Cl": -0.75}, "mean_basin_volumes_Å3": {"Cs": 36.6, "Cr": 11.2, "Cl": 29.7}}, "structure": {"cell": {"a": 7.249, "b": 12.277, "c": 6.157, "beta": 92.75}, "sites": [["Cs", "4e", 0, 0.3367, 0.25], ["Cr", "4a", 0, 0, 0], ["Cl", "4e", 0, 0.8464, 0.25], ["Cl", "8f", 0.2431, 0.0842, 0.2181]], "relaxed_in": "r²SCAN+U+rVV10 (U = 1 eV on Cr)", "starting_structure": "a calculated one from the Materials Project"}, "ground_state": {"method": "r²SCAN+U+rVV10", "program": "our DFT code", "energy_above_hull_meV_per_atom": 0, "magnetic_order": "antiferromagnetic"}, "notes_on_the_results": {"notes": ["The remaining notes are on the crystal's structure and ground state.", "The crystal's relaxation began in space group P6_3/mmc with 10 atoms in the primitive cell, and didn't keep that symmetry."]}, "run_times": {"this_property": ["Our DFT code, r²SCAN+U+rVV10 single point with Bader charges (10 atoms, 135 k-points, spin-polarised): 33 s on 16 vCPUs (AMD EPYC)."]}}